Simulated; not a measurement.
{"formula": "Y2(SeO4)3", "space_group": "R-3c", "property": "relaxed structure and formation energy", "method": {"name": "r²SCAN", "program": "dft", "known_error": "On oxides and halides in our tests, it missed measured formation enthalpies by 0.07 eV per atom and volumes by 1% on average. Its competing phases and elements may have used any of our builds. Put on one zero, their energies agreed within 0.13 meV per atom in nine of ten, but about one magnetic run in fifty ended in another state."}, "notes": ["A learned potential took the relaxation's first steps, and DFT finished it. No distortion of lower symmetry was looked for, except any that an order of spins or orbitals brings, so the crystal may be unstable against one.", "The hull is built from a list of measured and predicted phases of these elements, in the same method. Most of those were relaxed by a learned potential and then loosely by DFT, which in a few left the potential's cell as it was.", "In our tests the cohesive energies of 22 transition metals missed by 0.4 eV per atom on average, and a compound carries its elements' errors in proportion.", "A label such as O1 counts that element's sites, in the structure's order.", "The formation energy is relative to hcp Y (ferromagnetic in r²SCAN, unlike the real metal; the moments lower that metal by about 40 meV per Y atom), trigonal Se and O₂ molecules.", "The gap in r²SCAN is typically 20 to 30% too narrow, by our tests."], "structure": {"cell": {"a": 9.534, "c": 25.081}, "sites": [["Y", "12c", 0, 0, 0.1453], ["Se", "18e", 0.2834, 0, 0.25], ["O", "36f", 0.0415, 0.2068, 0.1981], ["O", "36f", 0.0302, 0.2062, 0.9046]], "relaxed_in": "r²SCAN", "before_relaxation": {"source": "a guess, made by putting other elements into another crystal's structure, and relaxing or resizing it with learned potentials", "space_group": "R-3c", "cell": {"a": 9.607, "c": 24.597}, "sites": [["Y", "12c", 0, 0, 0.1432], ["Se", "18e", 0.2848, 0, 0.25], ["O", "36f", 0.0301, 0.2027, 0.1964], ["O", "36f", 0.0296, 0.2047, 0.9078]]}}, "values": {"formation_energy_eV_per_atom": -1.723, "energy_above_hull_meV_per_atom": 0, "cohesive_energy_eV_per_atom": 4.66, "band_gap_eV": 5.12, "gap_is_direct": true, "least_direct_gap_eV": 5.12, "density_g_per_cm3": 3.06, "volume_Å3_per_atom": 19.36, "magnetic_order": "none", "dimensions_of_bonding": 3, "is_polar": false, "nearest_neighbours_Å": {"Se–O": 1.63, "Y–O": 2.22}, "neighbours": {"Y": "6 O (3 at 2.22 and 3 at 2.24 Å) [YO₆ octahedron]", "Se": "4 O at 1.63 Å [SeO₄ tetrahedron]", "O1": "1 Se at 1.63 Å and 1 Y at 2.24 Å", "O2": "1 Se at 1.63 Å and 1 Y at 2.22 Å"}, "lowest_mixture_of_other_formulas": [{"formula": "Y2(SeO3)3", "space_group": "P-1", "share_of_atoms": 0.824, "formation_energy_eV_per_atom": -2.039, "structure_is_by_analogy": true}, {"formula": "O2", "space_group": "C2/m", "share_of_atoms": 0.176, "formation_energy_eV_per_atom": -0.028, "structure_is_from": "the Materials Project"}], "energy_above_that_mixture_meV_per_atom": -39}, "notes_on_the_results": {"notes": ["Through its 6 O, Y shares corners with 6 Se. Through its 4 O, Se shares corners with 4 Y.", "Another structure of this formula, one from the Materials Project in space group Pbcn, is level with the crystal, and its volume is about 7% smaller.", "The relaxed crystal is itself among the listed phases, one built by analogy with a form of Ho₂Se₃O₁₂.", "No moments survive from a start with parallel spins.", "The band gap is direct, at Γ."]}, "run_times": {"relaxation_and_ground_state": ["The learned potential PET-MAD, first guess at the structure, which DFT may not use (34 atoms): 15 s on 4 vCPUs (AMD EPYC).", "r²SCAN single point (34 atoms, 16 k-points, spin-polarised): 26 s on 4 vCPUs (AMD EPYC).", "r²SCAN single point (34 atoms, 4×4×4 k-mesh): 13 s on 16 vCPUs (AMD EPYC).", "r²SCAN relaxation (34 atoms, 16 k-points, 8 steps): 15 s on 16 vCPUs (AMD EPYC).", "r²SCAN single point with band energies (34 atoms, 16 k-points, bands at 26 k-points): 7 s on 16 vCPUs (AMD EPYC).", "r²SCAN single point with band energies (34 atoms, 16 k-points, bands at 3 k-points): 18 s on 4 vCPUs (AMD EPYC).", "Together these used 13 vCPU-minutes."]}}